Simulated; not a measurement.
{"formula": "BaIr2Si2", "space_group": "P2_1/c", "property": "vacancy", "of": {"defect": "Si vacancy", "site": ["Si", "4e", 0.4366, 0.6489, 0.6864], "charge": 0}, "method": {"name": "r²SCAN supercell, relaxed in a fixed cell", "program": "dft", "known_error": "In 25 pure metals the vacancy's energy was 0.3 eV from the measured one on average and up to 1.1 eV off; no alloy or metallic compound was checked, and of magnetic compounds only two oxides, whose O vacancies were 0.3 and 0.9 eV too high."}, "notes": ["It is in a supercell of 60 atoms that repeats every 10.2 Å.", "In the compound the chemical potential of Si is at most its element's, and wherever it is lower, the vacancy costs less by as much.", "An element's sites are numbered in the order in which the structure lists them.", "The values leave out spin–orbit coupling."], "structure": {"cell": {"a": 7.922, "b": 6.726, "c": 7.725, "beta": 91.83}, "sites": [["Ba", "4e", 0.2345, 0.1175, 0.497], ["Ir", "4e", 0.1377, 0.6671, 0.6705], ["Ir", "4e", 0.3788, 0.6046, 0.3858], ["Si", "4e", 0.0736, 0.5801, 0.3718], ["Si", "4e", 0.4366, 0.6489, 0.6864]], "relaxed_in": "r²SCAN", "starting_structure": "a calculated one from the Materials Project"}, "values": {"formation_energy_with_its_atom_put_in_its_element_eV": 3.73, "the_same_with_no_atom_moved_eV": 4.07, "element_as": "Si (space group Fd-3m)", "change_of_net_moment_muB": 0.0}, "ground_state": {"method": "r²SCAN", "program": "dft", "energy_above_hull_meV_per_atom": 0, "magnetic_order": "none"}, "notes_on_the_results": {"notes": ["Of the sites that DFT relaxed, the cheapest is Si2.", "Relaxing moves the nearest atoms: 4 Ir by between 0.07 Å inwards and 0.15 Å outwards.", "A learned potential (PET-OMat) gave DFT its first guesses, and found no other low minimum by pushing the atoms around this vacancy. Also relaxed: Si1 from its first guess, 0.40 eV higher (its largest move is Ba's 0.15 Å); Si1 from a pushed guess, 0.89 eV higher (its largest move is Ir's 1.15 Å and its shortest new contact is Si–Si at 2.89 Å). That comparison is only on the relaxation's coarser k-points."]}, "run_times": {"this_property": ["The learned potential PET-OMat, relaxations of a supercell with a vacancy (59 atoms, 2 defect positions): 50 s on 16 vCPUs (AMD EPYC).", "r²SCAN relaxation in a fixed cell, 4 runs (18 k-points): from 69 s to 1.9 min (both of those: 59 atoms, 6 steps) on 16 vCPUs (Intel Xeon), summing to 6.5 min.", "r²SCAN single point, 10 runs: from 53 s (59 atoms, 18 k-points) to 9.6 min (59 atoms, 144 k-points) on 16 vCPUs, summing to 27 min.", "r²SCAN single point (20 atoms, 54 k-points): 27 s on 4 vCPUs (Intel Xeon).", "Together these used 9.1 vCPU-hours.", "Its runs, timed or not, include those on the perfect crystal, but not any shared ones behind its element's energy."]}}